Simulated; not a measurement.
{"formula": "CsMnPO3F3", "space_group": "C222_1", "property": "altermagnetism and spin splitting", "method": {"name": "r²SCAN+U (U = 1.7 eV on Mn)", "program": "dft", "known_error": "Its classing of a given order agreed with a second analysis for all 137 antiferromagnets in our tests, and r²SCAN overstated the largest splitting by 40% in the one metal that we set against photoemission (Yang et al., arXiv:2405.12575)."}, "notes": ["In the calculated order, spins are opposed in all of the Mn–Mn pairs at 3.59 Å and in none at 3.96 Å. The real crystal's pattern can be another.", "The remaining notes are on the crystal's structure and ground state.", "A real form can lie above another if it is made at high pressure or temperature. DFT can also misrank two forms, as r²SCAN puts rutile above anatase, and hcp Co above bcc.", "In our tests on oxides, the gap in r²SCAN with a U missed measured ones by 0.5 eV on average, and was about as often too wide as too narrow.", "r²SCAN+U can choose the wrong magnetic order, or give one to a crystal that really has none."], "caution": "The crystal's structure or ground state is in some doubt; see the notes after the results.", "structure": {"cell": {"a": 9.795, "b": 11.626, "c": 10.031}, "sites": [["Cs", "4a", 0.2324, 0, 0], ["Cs", "4b", 0, 0.7227, 0.25], ["Mn", "8c", 0.1284, 0.3667, 0.1225], ["P", "8c", 0.1333, 0.2142, 0.3905], ["O", "8c", 0.0348, 0.3027, 0.4508], ["O", "8c", 0.1525, 0.2254, 0.2415], ["O", "8c", 0.2362, 0.2853, 0.9691], ["F", "4a", 0.6016, 0, 0], ["F", "4b", 0, 0.452, 0.25], ["F", "8c", 0.0618, 0.096, 0.4142], ["F", "8c", 0.2238, 0.0713, 0.7009]], "relaxed_in": "r²SCAN+U (U = 1.7 eV on Mn)", "starting_structure": "a measured one from the Crystallography Open Database"}, "values": {"is_altermagnet": true, "largest_spin_moment_within_a_sphere_μB": 3.25, "wave_type": "d", "mean_splitting_in_the_top_1_eV_of_filled_states_eV": 0.003, "mean_splitting_in_the_bottom_1_eV_of_empty_states_eV": 0.003, "largest_splitting_in_those_filled_states_eV": 0.014, "is_clearly_below_other_sorts_of_order": true, "best_other_order_less_best_altermagnet_meV_per_magnetic_atom": 1.0}, "ground_state": {"method": "r²SCAN+U", "program": "dft", "energy_above_hull_meV_per_atom": 7, "magnetic_order": "antiferromagnetic"}, "notes_on_the_results": {"notes": ["It is an altermagnet, of d-wave type. No translation or inversion takes one spin's atoms to the other's, but a twofold rotation does. So the two spins' bands are split, with a sign that changes across two surfaces through Γ. Of the orders that were searched, the best that isn't an altermagnet lies 1 meV per Mn higher. An order that alternates from cell to cell is no altermagnet. For each of the 5 distinct ways to double the cell, the one that is most like this order was also run, with no atom moved from this order's own relaxed structure. The lowest of those, which alternates across the (110) planes, lies 1.2 meV per Mn higher. The energy that is given for the best other order counts the lowest of the doubled cells too.", "The splittings leave out spin–orbit coupling, and are between each band and the same band of the other spin at its k-point. A mean splitting is over a mesh of 251 k-points that is skewed to keep off the planes where symmetry allows no splitting. The largest splitting found in the top 1 eV of the filled states is 0.014 eV, between −0.58 and −0.57 eV from the valence top, at a point near k = (0.14, 0.63, 0.27). Bands are paired in order of energy, which understates a splitting where they cross. Here k is in the reciprocal axes of the conventional cell.", "The remaining notes are on the crystal's structure and ground state.", "The crystal lies 7 meV per atom above another structure of this formula, a measured one (COD 7022086) in space group P2_1."]}, "run_times": {"this_property": ["r²SCAN+U single point with band energies (36 atoms, 72 k-points, bands at 125 k-points, spin-polarised): 2.4 min on 16 vCPUs (AMD EPYC).", "r²SCAN+U single point, 6 runs (spin-polarised): from 25 s to 52 s (both of those: 72 atoms, 16 k-points) on 16 vCPUs (AMD EPYC), summing to 3.5 min.", "Together these used 94 vCPU-minutes."]}}